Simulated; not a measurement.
{"material": "amorphous Sm₀.₇Nb₀.₃O₁.₈ on 4H-SiC", "family": "amorphous insulators on GaN and silicon carbide", "design": {"channel": "4H-SiC", "host": "Sm", "guest": "Nb", "share": 0.3, "nitrogen": 0}, "what": "one periodic stack of amorphous Sm₀.₇Nb₀.₃O₁.₈ and 4H-SiC(0001), with two interfaces", "formula": "Nb9Sm21C120H24O66Si120", "method": "Quenched from the melt with the learned potential PET-MAD, and partly relaxed in r²SCAN (our DFT code) with the channel's inner planes held. The barriers use this stack's line-up, HSE06 edges for the channel, and dielectric-dependent PBE0 edges for the vibrating glass. The channel is two mirrored halves, whose backs are capped with hydrogen and face each other across a gap.", "check_against_measurements": {"summary": "Barriers for holes were compared with 18 photoemission values from three groups, mostly of simple oxides on GaN. A change of insulator within one group's values was 0.63 eV off, against 1.03 eV for predicting no change, but among the metal oxides alone it was hardly better than predicting no change. Barriers for electrons failed the same check (1.6 eV off, no better than no change), and oxynitrides, the interface's own dipole and the other properties are unchecked.", "properties": {"barrier for holes": {"bar": "missed, with an error in a change of 0.63 eV, where 0.5 was allowed and predicting no change gives 1.03", "least_change_taken_as_resolved": "0.65 eV"}}, "failed": {"barrier for electrons": "an error in a change of 1.63 eV, against a bar of 0.50 and 1.60 for predicting no change"}}, "known_limit": "Against 12 measured cases on GaN and SiC, ten of this method's conduction edges were within about 0.8 eV, as often high as low. MgO's was about 3 eV too low, and that of an oxide of Al and Ti 1.5 eV too high. So a change in the barrier for electrons between insulators was no better than predicting none. Where our DFT code holds a lanthanide's 4f shell in the core, it uses pslibrary's PAW files with an added f projector. That projector was set by agreement with VASP, so a repeat in VASP isn't wholly independent.", "caveats": ["The learned potential treated Sm as Y. DFT has Sm with its 4f shell in the core, so the edges leave out any 4f levels.", "By our own rule, a cell is partly crystallised if its cations' strongest Bragg peak is over half a perfect crystal's. Glassy ones have 0.15 to 0.4 of it, and some lie between.", "The hybrid's gaps of these glasses can miss those of real films by about 2 eV either way. Silica's is 9.9 eV against a measured 8.9 (Afanas'ev and Stesmans, 2000), and MgO's barriers on GaN are 2.3 eV for holes and 0.1 for electrons, against a measured 1.2 and 2.8 (Supardan and colleagues, 2019)."], "quench_ps": 13.8, "partly_crystallised": false, "strongest_bragg_peak_of_the_cations": 0.268, "barriers_ev": {"electrons": 0.021, "holes": 2.22}, "r2scan_gap_at_one_k_point_ev": 1.702, "largest_force_left_ev_angstrom": 0.122, "structure_from_learned_potential": {"lattice_angstrom": [[9.228, 5.328, 0.0], [-9.228, 5.328, 0.0], [0.0, 0.0, 43.826]], "sites_fractional": [["Si", 0.9997, 0.4982, 0.6268], ["Si", 0.1652, 0.839, 0.6257], ["Si", 0.9943, 0.0053, 0.626], ["Si", 0.165, 0.3333, 0.6248], ["Si", 0.3291, 0.6642, 0.6271], ["Si", 0.3312, 0.1695, 0.624], ["Si", 0.4969, 0.5031, 0.6221], ["Si", 0.6679, 0.8384, 0.6255], ["Si", 0.4941, 0.0003, 0.6256], ["Si", 0.6582, 0.333, 0.6252], ["Si", 0.8314, 0.6652, 0.6252], ["Si", 0.8319, 0.1688, 0.6247], ["C", 0.1643, 0.6691, 0.6128], ["C", 0.3307, 0.0023, 0.6105], ["C", 0.1637, 0.1659, 0.6109], ["C", 0.3298, 0.502, 0.6101], ["C", 0.4964, 0.833, 0.6121], ["C", 0.4961, 0.3348, 0.6095], ["C", 0.6669, 0.67, 0.6109], ["C", 0.8311, 0.003, 0.61], ["C", 0.6625, 0.1671, 0.6118], ["C", 0.8314, 0.4976, 0.6117], ["C", 0.9972, 0.8366, 0.6119], ["C", 0.9987, 0.3346, 0.6106], ["Si", 0.1663, 0.667, 0.5687], ["Si", 0.3328, 0.0001, 0.5677], ["Si", 0.1658, 0.1662, 0.5678], ["Si", 0.3324, 0.5007, 0.5675], ["Si", 0.4991, 0.833, 0.5685], ["Si", 0.4993, 0.3332, 0.5671], ["Si", 0.6671, 0.6677, 0.5678], ["Si", 0.8331, 0.0005, 0.5676], ["Si", 0.666, 0.1666, 0.5682], ["Si", 0.8332, 0.4992, 0.5683], ["Si", 0.9996, 0.8342, 0.5683], ["Si", 0.9997, 0.3337, 0.5679], ["C", 0.1667, 0.5, 0.5536], ["C", 0.3333, 0.8333, 0.5536], ["C", 0.1667, 1.0, 0.5536], ["C", 0.3333, 0.3333, 0.5536], ["C", 0.5, 0.6667, 0.5536], ["C", 0.5, 0.1667, 0.5536], ["C", 0.6667, 0.5, 0.5536], ["C", 0.8333, 0.8333, 0.5536], ["C", 0.6667, 1.0, 0.5536], ["C", 0.8333, 0.3333, 0.5536], ["C", 0.0, 0.6667, 0.5536], ["C", 0.0, 0.1667, 0.5536], ["Si", 0.1667, 0.5, 0.5104], ["Si", 0.3333, 0.8333, 0.5104], ["Si", 0.1667, 1.0, 0.5104], ["Si", 0.3333, 0.3333, 0.5104], ["Si", 0.5, 0.6667, 0.5104], ["Si", 0.5, 0.1667, 0.5104], ["Si", 0.6667, 0.5, 0.5104], ["Si", 0.8333, 0.8333, 0.5104], ["Si", 0.6667, 1.0, 0.5104], ["Si", 0.8333, 0.3333, 0.5104], ["Si", 0.0, 0.6667, 0.5104], ["Si", 0.0, 0.1667, 0.5104], ["C", 0.1667, 0.6667, 0.496], ["C", 0.3333, 0.0, 0.496], ["C", 0.1667, 0.1667, 0.496], ["C", 0.3333, 0.5, 0.496], ["C", 0.5, 0.8333, 0.496], ["C", 0.5, 0.3333, 0.496], ["C", 0.6667, 0.6667, 0.496], ["C", 0.8333, 0.0, 0.496], ["C", 0.6667, 0.1667, 0.496], ["C", 0.8333, 0.5, 0.496], ["C", 0.0, 0.8333, 0.496], ["C", 0.0, 0.3333, 0.496], ["Si", 0.1667, 0.6667, 0.4529], ["Si", 0.3333, 0.0, 0.4529], ["Si", 0.1667, 0.1667, 0.4529], ["Si", 0.3333, 0.5, 0.4529], ["Si", 0.5, 0.8333, 0.4529], ["Si", 0.5, 0.3333, 0.4529], ["Si", 0.6667, 0.6667, 0.4529], ["Si", 0.8333, 0.0, 0.4529], ["Si", 0.6667, 0.1667, 0.4529], ["Si", 0.8333, 0.5, 0.4529], ["Si", 0.0, 0.8333, 0.4529], ["Si", 0.0, 0.3333, 0.4529], ["C", 1.0, 0.5, 0.4387], ["C", 0.1667, 0.8333, 0.4387], ["C", 0.0, 0.0, 0.4387], ["C", 0.1667, 0.3333, 0.4387], ["C", 0.3333, 0.6667, 0.4387], ["C", 0.3333, 0.1667, 0.4387], ["C", 0.5, 0.5, 0.4387], ["C", 0.6667, 0.8333, 0.4387], ["C", 0.5, 1.0, 0.4387], ["C", 0.6667, 0.3333, 0.4387], ["C", 0.8333, 0.6667, 0.4387], ["C", 0.8333, 0.1667, 0.4387], ["Si", 1.0, 0.5, 0.3955], ["Si", 0.1667, 0.8333, 0.3955], ["Si", 0.0, 0.0, 0.3955], ["Si", 0.1667, 0.3333, 0.3955], ["Si", 0.3333, 0.6667, 0.3955], ["Si", 0.3333, 0.1667, 0.3955], ["Si", 0.5, 0.5, 0.3955], ["Si", 0.6667, 0.8333, 0.3955], ["Si", 0.5, 1.0, 0.3955], ["Si", 0.6667, 0.3333, 0.3955], ["Si", 0.8333, 0.6667, 0.3955], ["Si", 0.8333, 0.1667, 0.3955], ["C", 0.1667, 0.6667, 0.3811], ["C", 0.3333, 0.0, 0.3811], ["C", 0.1667, 0.1667, 0.3811], ["C", 0.3333, 0.5, 0.3811], ["C", 0.5, 0.8333, 0.3811], ["C", 0.5, 0.3333, 0.3811], ["C", 0.6667, 0.6667, 0.3811], ["C", 0.8333, 0.0, 0.3811], ["C", 0.6667, 0.1667, 0.3811], ["C", 0.8333, 0.5, 0.3811], ["C", 0.0, 0.8333, 0.3811], ["C", 0.0, 0.3333, 0.3811], ["H", 0.1667, 0.6667, 0.3567], ["H", 0.3333, 0.0, 0.3567], ["H", 0.1667, 0.1667, 0.3567], ["H", 0.3333, 0.5, 0.3567], ["H", 0.5, 0.8333, 0.3567], ["H", 0.5, 0.3333, 0.3567], ["H", 0.6667, 0.6667, 0.3567], ["H", 0.8333, 0.0, 0.3567], ["H", 0.6667, 0.1667, 0.3567], ["H", 0.8333, 0.5, 0.3567], ["H", 0.0, 0.8333, 0.3567], ["H", 0.0, 0.3333, 0.3567], ["Si", 0.0006, 0.5021, 0.0006], ["Si", 0.1696, 0.8388, 0.0001], ["Si", 0.005, 0.0015, 0.9989], ["Si", 0.1632, 0.335, 0.9982], ["Si", 0.3336, 0.67, 0.9992], ["Si", 0.3398, 0.1699, 0.9987], ["Si", 0.5014, 0.5004, 0.001], ["Si", 0.6652, 0.8302, 0.9995], ["Si", 0.5022, 0.0049, 0.9994], ["Si", 0.6706, 0.3384, 0.0005], ["Si", 0.8392, 0.6713, 1.0], ["Si", 0.8325, 0.1608, 0.9993], ["C", 0.1682, 0.6687, 0.0142], ["C", 0.3373, 0.0044, 0.0142], ["C", 0.1713, 0.1712, 0.0126], ["C", 0.3322, 0.5015, 0.0132], ["C", 0.501, 0.8359, 0.0131], ["C", 0.5024, 0.3347, 0.0148], ["C", 0.6684, 0.6675, 0.0143], ["C", 0.8335, 0.9964, 0.0137], ["C", 0.6693, 0.1688, 0.0137], ["C", 0.8357, 0.503, 0.0147], ["C", 0.0031, 0.8365, 0.0148], ["C", 0.9978, 0.3319, 0.0137], ["Si", 0.167, 0.667, 0.0573], ["Si", 0.3341, 0.0011, 0.0573], ["Si", 0.1678, 0.1676, 0.0566], ["Si", 0.3325, 0.5, 0.057], ["Si", 0.5001, 0.8339, 0.0571], ["Si", 0.5001, 0.3332, 0.0576], ["Si", 0.6673, 0.6672, 0.0574], ["Si", 0.8333, 0.999, 0.057], ["Si", 0.6671, 0.167, 0.0572], ["Si", 0.8337, 0.5006, 0.0576], ["Si", 0.0004, 0.834, 0.0574], ["Si", 0.9996, 0.3327, 0.0571], ["C", 0.1667, 0.5, 0.0717], ["C", 0.3333, 0.8333, 0.0717], ["C", 0.1667, 1.0, 0.0717], ["C", 0.3333, 0.3333, 0.0717], ["C", 0.5, 0.6667, 0.0717], ["C", 0.5, 0.1667, 0.0717], ["C", 0.6667, 0.5, 0.0717], ["C", 0.8333, 0.8333, 0.0717], ["C", 0.6667, 1.0, 0.0717], ["C", 0.8333, 0.3333, 0.0717], ["C", 0.0, 0.6667, 0.0717], ["C", 0.0, 0.1667, 0.0717], ["Si", 0.1667, 0.5, 0.1149], ["Si", 0.3333, 0.8333, 0.1149], ["Si", 0.1667, 1.0, 0.1149], ["Si", 0.3333, 0.3333, 0.1149], ["Si", 0.5, 0.6667, 0.1149], ["Si", 0.5, 0.1667, 0.1149], ["Si", 0.6667, 0.5, 0.1149], ["Si", 0.8333, 0.8333, 0.1149], ["Si", 0.6667, 1.0, 0.1149], ["Si", 0.8333, 0.3333, 0.1149], ["Si", 0.0, 0.6667, 0.1149], ["Si", 0.0, 0.1667, 0.1149], ["C", 0.1667, 0.6667, 0.1293], ["C", 0.3333, 0.0, 0.1293], ["C", 0.1667, 0.1667, 0.1293], ["C", 0.3333, 0.5, 0.1293], ["C", 0.5, 0.8333, 0.1293], ["C", 0.5, 0.3333, 0.1293], ["C", 0.6667, 0.6667, 0.1293], ["C", 0.8333, 0.0, 0.1293], ["C", 0.6667, 0.1667, 0.1293], ["C", 0.8333, 0.5, 0.1293], ["C", 0.0, 0.8333, 0.1293], ["C", 0.0, 0.3333, 0.1293], ["Si", 0.1667, 0.6667, 0.1724], ["Si", 0.3333, 0.0, 0.1724], ["Si", 0.1667, 0.1667, 0.1724], ["Si", 0.3333, 0.5, 0.1724], ["Si", 0.5, 0.8333, 0.1724], ["Si", 0.5, 0.3333, 0.1724], ["Si", 0.6667, 0.6667, 0.1724], ["Si", 0.8333, 0.0, 0.1724], ["Si", 0.6667, 0.1667, 0.1724], ["Si", 0.8333, 0.5, 0.1724], ["Si", 0.0, 0.8333, 0.1724], ["Si", 0.0, 0.3333, 0.1724], ["C", 1.0, 0.5, 0.1866], ["C", 0.1667, 0.8333, 0.1866], ["C", 0.0, 0.0, 0.1866], ["C", 0.1667, 0.3333, 0.1866], ["C", 0.3333, 0.6667, 0.1866], ["C", 0.3333, 0.1667, 0.1866], ["C", 0.5, 0.5, 0.1866], ["C", 0.6667, 0.8333, 0.1866], ["C", 0.5, 1.0, 0.1866], ["C", 0.6667, 0.3333, 0.1866], ["C", 0.8333, 0.6667, 0.1866], ["C", 0.8333, 0.1667, 0.1866], ["Si", 1.0, 0.5, 0.2298], ["Si", 0.1667, 0.8333, 0.2298], ["Si", 0.0, 0.0, 0.2298], ["Si", 0.1667, 0.3333, 0.2298], ["Si", 0.3333, 0.6667, 0.2298], ["Si", 0.3333, 0.1667, 0.2298], ["Si", 0.5, 0.5, 0.2298], ["Si", 0.6667, 0.8333, 0.2298], ["Si", 0.5, 1.0, 0.2298], ["Si", 0.6667, 0.3333, 0.2298], ["Si", 0.8333, 0.6667, 0.2298], ["Si", 0.8333, 0.1667, 0.2298], ["C", 0.1667, 0.6667, 0.2442], ["C", 0.3333, 0.0, 0.2442], ["C", 0.1667, 0.1667, 0.2442], ["C", 0.3333, 0.5, 0.2442], ["C", 0.5, 0.8333, 0.2442], ["C", 0.5, 0.3333, 0.2442], ["C", 0.6667, 0.6667, 0.2442], ["C", 0.8333, 0.0, 0.2442], ["C", 0.6667, 0.1667, 0.2442], ["C", 0.8333, 0.5, 0.2442], ["C", 0.0, 0.8333, 0.2442], ["C", 0.0, 0.3333, 0.2442], ["H", 0.1667, 0.6667, 0.2686], ["H", 0.3333, 0.0, 0.2686], ["H", 0.1667, 0.1667, 0.2686], ["H", 0.3333, 0.5, 0.2686], ["H", 0.5, 0.8333, 0.2686], ["H", 0.5, 0.3333, 0.2686], ["H", 0.6667, 0.6667, 0.2686], ["H", 0.8333, 0.0, 0.2686], ["H", 0.6667, 0.1667, 0.2686], ["H", 0.8333, 0.5, 0.2686], ["H", 0.0, 0.8333, 0.2686], ["H", 0.0, 0.3333, 0.2686], ["O", 0.8192, 0.8867, 0.7183], ["Sm", 0.8471, 0.9676, 0.931], ["O", 0.2475, 0.2455, 0.8876], ["O", 0.4708, 0.9932, 0.6628], ["O", 0.6977, 0.1293, 0.7857], ["O", 0.4955, 0.5026, 0.7794], ["O", 0.3239, 0.372, 0.7153], ["O", 0.6342, 0.2685, 0.8398], ["Sm", 0.6795, 0.5671, 0.9307], ["O", 0.3379, 0.6811, 0.9609], ["O", 0.7997, 0.6149, 0.7751], ["Sm", 0.3231, 0.3363, 0.9331], ["O", 0.342, 0.1769, 0.6623], ["O", 0.0166, 0.4987, 0.8965], ["O", 0.9267, 0.1471, 0.896], ["Sm", 0.6494, 0.6607, 0.7451], ["Sm", 0.9483, 0.3272, 0.931], ["O", 0.6506, 0.817, 0.9608], ["Sm", 0.0141, 0.5097, 0.8474], ["O", 0.1731, 0.0014, 0.7157], ["O", 0.0095, 0.0056, 0.9621], ["O", 0.8371, 0.1682, 0.6619], ["O", 0.8426, 0.672, 0.963], ["O", 0.8255, 0.7726, 0.8999], ["Nb", 0.8574, 0.0677, 0.6971], ["Nb", 0.3209, 0.0111, 0.6936], ["O", 0.5306, 0.3485, 0.9126], ["Nb", 0.534, 0.0986, 0.8113], ["O", 0.1718, 0.8659, 0.6636], ["Sm", 0.6143, 0.1699, 0.743], ["Sm", 0.3287, 0.2695, 0.7619], ["O", 0.9893, 0.2216, 0.7198], ["O", 0.5102, 0.0235, 0.9611], ["O", 0.0037, 0.4893, 0.6645], ["O", 0.7193, 0.2355, 0.9126], ["O", 0.3915, 0.9699, 0.7828], ["O", 0.3461, 0.0658, 0.8359], ["O", 0.8169, 0.3723, 0.7378], ["Sm", 0.8198, 0.4691, 0.6916], ["O", 0.325, 0.6532, 0.6648], ["O", 0.5393, 0.9736, 0.8419], ["Sm", 0.1384, 0.6886, 0.9322], ["O", 0.3643, 0.1821, 0.9606], ["Nb", 0.4596, 0.3642, 0.6904], ["Sm", 0.7221, 0.1183, 0.8721], ["O", 0.1114, 0.8243, 0.8959], ["O", 0.1553, 0.112, 0.7874], ["O", 0.6338, 0.9178, 0.9049], ["O", 0.9266, 0.6558, 0.7215], ["O", 0.6694, 0.343, 0.9628], ["O", 0.6363, 0.3356, 0.6623], ["O", 0.4402, 0.0785, 0.898], ["O", 0.1529, 0.3397, 0.9601], ["Sm", 0.0706, 0.1861, 0.8572], ["O", 0.8401, 0.5954, 0.8506], ["O", 0.3771, 0.9089, 0.7198], ["O", 0.6842, 0.0461, 0.7133], ["O", 0.1903, 0.4362, 0.8424], ["O", 0.205, 0.3821, 0.7828], ["O", 0.4541, 0.1988, 0.7152], ["O", 0.9047, 0.2247, 0.8348], ["Sm", 0.9446, 0.2704, 0.7852], ["O", 0.9342, 0.4602, 0.7967], ["O", 0.3812, 0.6821, 0.8043], ["O", 0.1116, 0.7567, 0.7725], ["O", 0.1258, 0.7494, 0.8404], ["Nb", 0.9553, 0.778, 0.8699], ["O", 0.4749, 0.7082, 0.7337], ["Sm", 0.3216, 0.8846, 0.8679], ["Nb", 0.9567, 0.5804, 0.7592], ["O", 0.0072, 0.9424, 0.8456], ["O", 0.1771, 0.8476, 0.9638], ["Nb", 0.5419, 0.1804, 0.9339], ["Sm", 0.3183, 0.7484, 0.7611], ["Sm", 0.9711, 0.8393, 0.6935], ["O", 0.8302, 0.143, 0.962], ["O", 0.1179, 0.5563, 0.7398], ["Sm", 0.16, 0.9322, 0.8052], ["O", 0.4888, 0.496, 0.6594], ["O", 0.002, 0.5041, 0.9631], ["O", 0.1687, 0.3315, 0.6611], ["O", 0.3358, 0.7506, 0.9036], ["Nb", 0.3417, 0.4983, 0.8128], ["Sm", 0.5062, 0.8299, 0.6921], ["Sm", 0.1629, 0.4508, 0.6983], ["O", 0.5282, 0.2578, 0.7821], ["Nb", 0.4889, 0.758, 0.9268], ["O", 0.5017, 0.4969, 0.9638], ["Sm", 0.6582, 0.4636, 0.8099], ["Sm", 0.439, 0.2588, 0.8675], ["O", 0.6779, 0.8535, 0.6624], ["O", 0.4891, 0.599, 0.912], ["O", 0.4626, 0.4371, 0.8364], ["O", 0.8384, 0.6584, 0.6622], ["O", 0.624, 0.492, 0.7127], ["O", 0.979, 0.0122, 0.6636]]}, "structure_after_r2scan": {"lattice_angstrom": [[9.228, 5.328, 0.0], [-9.228, 5.328, 0.0], [0.0, 0.0, 43.826]], "sites_fractional": [["Si", 0.0003, 0.4972, 0.6264], ["Si", 0.1647, 0.8357, 0.6252], ["Si", 0.9947, 0.0051, 0.6256], ["Si", 0.1642, 0.3307, 0.6247], ["Si", 0.3287, 0.6626, 0.626], ["Si", 0.3291, 0.1657, 0.6239], ["Si", 0.4956, 0.5007, 0.6227], ["Si", 0.6706, 0.8362, 0.6249], ["Si", 0.4939, 0.9983, 0.6256], ["Si", 0.6554, 0.3292, 0.6249], ["Si", 0.8278, 0.6585, 0.6251], ["Si", 0.8316, 0.1682, 0.6246], ["C", 0.1641, 0.6675, 0.612], ["C", 0.3302, 0.9998, 0.6104], ["C", 0.1634, 0.1644, 0.6105], ["C", 0.3292, 0.4996, 0.6101], ["C", 0.4979, 0.8318, 0.6123], ["C", 0.4941, 0.3327, 0.6097], ["C", 0.6656, 0.6664, 0.6108], ["C", 0.8316, 0.0028, 0.6099], ["C", 0.6618, 0.165, 0.6117], ["C", 0.8303, 0.4938, 0.6115], ["C", 0.9952, 0.8334, 0.6126], ["C", 0.9987, 0.3331, 0.6106], ["Si", 0.1662, 0.6667, 0.5683], ["Si", 0.3327, 0.9998, 0.5676], ["Si", 0.1659, 0.166, 0.5676], ["Si", 0.3323, 0.5001, 0.5675], ["Si", 0.4996, 0.8329, 0.5684], ["Si", 0.4988, 0.333, 0.5672], ["Si", 0.6667, 0.6668, 0.5677], ["Si", 0.8333, 0.0007, 0.5675], ["Si", 0.6658, 0.1662, 0.5681], ["Si", 0.8329, 0.4983, 0.5681], ["Si", 0.9991, 0.8336, 0.5684], ["Si", 0.9997, 0.3334, 0.5678], ["C", 0.1667, 0.5, 0.5536], ["C", 0.3333, 0.8333, 0.5536], ["C", 0.1667, 1.0, 0.5536], ["C", 0.3333, 0.3333, 0.5536], ["C", 0.5, 0.6667, 0.5536], ["C", 0.5, 0.1667, 0.5536], ["C", 0.6667, 0.5, 0.5536], ["C", 0.8333, 0.8333, 0.5536], ["C", 0.6667, 1.0, 0.5536], ["C", 0.8333, 0.3333, 0.5536], ["C", 0.0, 0.6667, 0.5536], ["C", 0.0, 0.1667, 0.5536], ["Si", 0.1667, 0.5, 0.5104], ["Si", 0.3333, 0.8333, 0.5104], ["Si", 0.1667, 1.0, 0.5104], ["Si", 0.3333, 0.3333, 0.5104], ["Si", 0.5, 0.6667, 0.5104], ["Si", 0.5, 0.1667, 0.5104], ["Si", 0.6667, 0.5, 0.5104], ["Si", 0.8333, 0.8333, 0.5104], ["Si", 0.6667, 1.0, 0.5104], ["Si", 0.8333, 0.3333, 0.5104], ["Si", 0.0, 0.6667, 0.5104], ["Si", 0.0, 0.1667, 0.5104], ["C", 0.1667, 0.6667, 0.496], ["C", 0.3333, 0.0, 0.496], ["C", 0.1667, 0.1667, 0.496], ["C", 0.3333, 0.5, 0.496], ["C", 0.5, 0.8333, 0.496], ["C", 0.5, 0.3333, 0.496], ["C", 0.6667, 0.6667, 0.496], ["C", 0.8333, 0.0, 0.496], ["C", 0.6667, 0.1667, 0.496], ["C", 0.8333, 0.5, 0.496], ["C", 0.0, 0.8333, 0.496], ["C", 0.0, 0.3333, 0.496], ["Si", 0.1667, 0.6667, 0.4529], ["Si", 0.3333, 0.0, 0.4529], ["Si", 0.1667, 0.1667, 0.4529], ["Si", 0.3333, 0.5, 0.4529], ["Si", 0.5, 0.8333, 0.4529], ["Si", 0.5, 0.3333, 0.4529], ["Si", 0.6667, 0.6667, 0.4529], ["Si", 0.8333, 0.0, 0.4529], ["Si", 0.6667, 0.1667, 0.4529], ["Si", 0.8333, 0.5, 0.4529], ["Si", 0.0, 0.8333, 0.4529], ["Si", 0.0, 0.3333, 0.4529], ["C", 1.0, 0.5, 0.4387], ["C", 0.1667, 0.8333, 0.4387], ["C", 0.0, 0.0, 0.4387], ["C", 0.1667, 0.3333, 0.4387], ["C", 0.3333, 0.6667, 0.4387], ["C", 0.3333, 0.1667, 0.4387], ["C", 0.5, 0.5, 0.4387], ["C", 0.6667, 0.8333, 0.4387], ["C", 0.5, 1.0, 0.4387], ["C", 0.6667, 0.3333, 0.4387], ["C", 0.8333, 0.6667, 0.4387], ["C", 0.8333, 0.1667, 0.4387], ["Si", 1.0, 0.5, 0.3955], ["Si", 0.1667, 0.8333, 0.3955], ["Si", 0.0, 0.0, 0.3955], ["Si", 0.1667, 0.3333, 0.3955], ["Si", 0.3333, 0.6667, 0.3955], ["Si", 0.3333, 0.1667, 0.3955], ["Si", 0.5, 0.5, 0.3955], ["Si", 0.6667, 0.8333, 0.3955], ["Si", 0.5, 1.0, 0.3955], ["Si", 0.6667, 0.3333, 0.3955], ["Si", 0.8333, 0.6667, 0.3955], ["Si", 0.8333, 0.1667, 0.3955], ["C", 0.1667, 0.6667, 0.3811], ["C", 0.3333, 0.0, 0.3811], ["C", 0.1667, 0.1667, 0.3811], ["C", 0.3333, 0.5, 0.3811], ["C", 0.5, 0.8333, 0.3811], ["C", 0.5, 0.3333, 0.3811], ["C", 0.6667, 0.6667, 0.3811], ["C", 0.8333, 0.0, 0.3811], ["C", 0.6667, 0.1667, 0.3811], ["C", 0.8333, 0.5, 0.3811], ["C", 0.0, 0.8333, 0.3811], ["C", 0.0, 0.3333, 0.3811], ["H", 0.1667, 0.6667, 0.3567], ["H", 0.3333, 0.0, 0.3567], ["H", 0.1667, 0.1667, 0.3567], ["H", 0.3333, 0.5, 0.3567], ["H", 0.5, 0.8333, 0.3567], ["H", 0.5, 0.3333, 0.3567], ["H", 0.6667, 0.6667, 0.3567], ["H", 0.8333, 0.0, 0.3567], ["H", 0.6667, 0.1667, 0.3567], ["H", 0.8333, 0.5, 0.3567], ["H", 0.0, 0.8333, 0.3567], ["H", 0.0, 0.3333, 0.3567], ["Si", 0.0004, 0.5003, 0.0007], ["Si", 0.1698, 0.8378, 0.0006], ["Si", 0.0088, 0.0035, 0.9999], ["Si", 0.1661, 0.3351, 0.9996], ["Si", 0.3364, 0.6683, 0.9998], ["Si", 0.3415, 0.1663, 0.9996], ["Si", 0.5038, 0.4981, 0.0008], ["Si", 0.6661, 0.8291, 0.0002], ["Si", 0.5026, 0.0014, 0.0009], ["Si", 0.6705, 0.3351, 0.0006], ["Si", 0.8388, 0.6724, 0.0005], ["Si", 0.8329, 0.1588, 0.9998], ["C", 0.1693, 0.6673, 0.014], ["C", 0.3375, 0.0012, 0.015], ["C", 0.1744, 0.1714, 0.0135], ["C", 0.3355, 0.501, 0.0136], ["C", 0.5022, 0.8343, 0.014], ["C", 0.5035, 0.3327, 0.015], ["C", 0.6682, 0.666, 0.0147], ["C", 0.8352, 0.9952, 0.0141], ["C", 0.67, 0.1671, 0.0142], ["C", 0.8356, 0.5025, 0.0143], ["C", 0.004, 0.8363, 0.0152], ["C", 0.9986, 0.3311, 0.0141], ["Si", 0.1671, 0.6667, 0.0572], ["Si", 0.334, 0.0005, 0.0576], ["Si", 0.1685, 0.1677, 0.057], ["Si", 0.3334, 0.5, 0.0571], ["Si", 0.5003, 0.8335, 0.0574], ["Si", 0.5003, 0.3329, 0.0576], ["Si", 0.667, 0.6667, 0.0575], ["Si", 0.8335, 0.9986, 0.0572], ["Si", 0.6673, 0.1669, 0.0574], ["Si", 0.8335, 0.5004, 0.0574], ["Si", 0.0004, 0.8339, 0.0575], ["Si", 0.9995, 0.3326, 0.0572], ["C", 0.1667, 0.5, 0.0717], ["C", 0.3333, 0.8333, 0.0717], ["C", 0.1667, 1.0, 0.0717], ["C", 0.3333, 0.3333, 0.0717], ["C", 0.5, 0.6667, 0.0717], ["C", 0.5, 0.1667, 0.0717], ["C", 0.6667, 0.5, 0.0717], ["C", 0.8333, 0.8333, 0.0717], ["C", 0.6667, 1.0, 0.0717], ["C", 0.8333, 0.3333, 0.0717], ["C", 0.0, 0.6667, 0.0717], ["C", 0.0, 0.1667, 0.0717], ["Si", 0.1667, 0.5, 0.1149], ["Si", 0.3333, 0.8333, 0.1149], ["Si", 0.1667, 1.0, 0.1149], ["Si", 0.3333, 0.3333, 0.1149], ["Si", 0.5, 0.6667, 0.1149], ["Si", 0.5, 0.1667, 0.1149], ["Si", 0.6667, 0.5, 0.1149], ["Si", 0.8333, 0.8333, 0.1149], ["Si", 0.6667, 1.0, 0.1149], ["Si", 0.8333, 0.3333, 0.1149], ["Si", 0.0, 0.6667, 0.1149], ["Si", 0.0, 0.1667, 0.1149], ["C", 0.1667, 0.6667, 0.1293], ["C", 0.3333, 0.0, 0.1293], ["C", 0.1667, 0.1667, 0.1293], ["C", 0.3333, 0.5, 0.1293], ["C", 0.5, 0.8333, 0.1293], ["C", 0.5, 0.3333, 0.1293], ["C", 0.6667, 0.6667, 0.1293], ["C", 0.8333, 0.0, 0.1293], ["C", 0.6667, 0.1667, 0.1293], ["C", 0.8333, 0.5, 0.1293], ["C", 0.0, 0.8333, 0.1293], ["C", 0.0, 0.3333, 0.1293], ["Si", 0.1667, 0.6667, 0.1724], ["Si", 0.3333, 0.0, 0.1724], ["Si", 0.1667, 0.1667, 0.1724], ["Si", 0.3333, 0.5, 0.1724], ["Si", 0.5, 0.8333, 0.1724], ["Si", 0.5, 0.3333, 0.1724], ["Si", 0.6667, 0.6667, 0.1724], ["Si", 0.8333, 0.0, 0.1724], ["Si", 0.6667, 0.1667, 0.1724], ["Si", 0.8333, 0.5, 0.1724], ["Si", 0.0, 0.8333, 0.1724], ["Si", 0.0, 0.3333, 0.1724], ["C", 1.0, 0.5, 0.1866], ["C", 0.1667, 0.8333, 0.1866], ["C", 0.0, 0.0, 0.1866], ["C", 0.1667, 0.3333, 0.1866], ["C", 0.3333, 0.6667, 0.1866], ["C", 0.3333, 0.1667, 0.1866], ["C", 0.5, 0.5, 0.1866], ["C", 0.6667, 0.8333, 0.1866], ["C", 0.5, 1.0, 0.1866], ["C", 0.6667, 0.3333, 0.1866], ["C", 0.8333, 0.6667, 0.1866], ["C", 0.8333, 0.1667, 0.1866], ["Si", 1.0, 0.5, 0.2298], ["Si", 0.1667, 0.8333, 0.2298], ["Si", 0.0, 0.0, 0.2298], ["Si", 0.1667, 0.3333, 0.2298], ["Si", 0.3333, 0.6667, 0.2298], ["Si", 0.3333, 0.1667, 0.2298], ["Si", 0.5, 0.5, 0.2298], ["Si", 0.6667, 0.8333, 0.2298], ["Si", 0.5, 1.0, 0.2298], ["Si", 0.6667, 0.3333, 0.2298], ["Si", 0.8333, 0.6667, 0.2298], ["Si", 0.8333, 0.1667, 0.2298], ["C", 0.1667, 0.6667, 0.2442], ["C", 0.3333, 0.0, 0.2442], ["C", 0.1667, 0.1667, 0.2442], ["C", 0.3333, 0.5, 0.2442], ["C", 0.5, 0.8333, 0.2442], ["C", 0.5, 0.3333, 0.2442], ["C", 0.6667, 0.6667, 0.2442], ["C", 0.8333, 0.0, 0.2442], ["C", 0.6667, 0.1667, 0.2442], ["C", 0.8333, 0.5, 0.2442], ["C", 0.0, 0.8333, 0.2442], ["C", 0.0, 0.3333, 0.2442], ["H", 0.1667, 0.6667, 0.2686], ["H", 0.3333, 0.0, 0.2686], ["H", 0.1667, 0.1667, 0.2686], ["H", 0.3333, 0.5, 0.2686], ["H", 0.5, 0.8333, 0.2686], ["H", 0.5, 0.3333, 0.2686], ["H", 0.6667, 0.6667, 0.2686], ["H", 0.8333, 0.0, 0.2686], ["H", 0.6667, 0.1667, 0.2686], ["H", 0.8333, 0.5, 0.2686], ["H", 0.0, 0.8333, 0.2686], ["H", 0.0, 0.3333, 0.2686], ["O", 0.8242, 0.8928, 0.718], ["Sm", 0.8567, 0.9387, 0.9305], ["O", 0.2342, 0.2148, 0.8868], ["O", 0.4717, 0.9904, 0.6629], ["O", 0.7092, 0.1206, 0.7849], ["O", 0.5074, 0.5073, 0.7819], ["O", 0.3164, 0.3571, 0.7156], ["O", 0.6409, 0.2474, 0.8407], ["Sm", 0.6955, 0.5342, 0.9297], ["O", 0.344, 0.6768, 0.9616], ["O", 0.8166, 0.6381, 0.7795], ["Sm", 0.3182, 0.318, 0.9331], ["O", 0.3335, 0.1658, 0.6622], ["O", 0.0015, 0.4972, 0.8974], ["O", 0.9267, 0.1272, 0.8954], ["Sm", 0.6643, 0.657, 0.7449], ["Sm", 0.9605, 0.3163, 0.9316], ["O", 0.6498, 0.8129, 0.9619], ["Sm", 0.9953, 0.4696, 0.8476], ["O", 0.1685, 0.9783, 0.7171], ["O", 0.0253, 0.0185, 0.9632], ["O", 0.8378, 0.1724, 0.6621], ["O", 0.8404, 0.6836, 0.9635], ["O", 0.8521, 0.7517, 0.9003], ["Nb", 0.866, 0.0713, 0.6962], ["Nb", 0.3173, 0.9981, 0.6935], ["O", 0.5169, 0.3119, 0.9121], ["Nb", 0.5506, 0.0851, 0.8114], ["O", 0.1711, 0.8556, 0.6633], ["Sm", 0.5909, 0.1368, 0.7434], ["Sm", 0.3419, 0.2815, 0.765], ["O", 0.9909, 0.221, 0.7215], ["O", 0.5096, 0.0134, 0.9627], ["O", 0.0084, 0.4921, 0.6641], ["O", 0.7236, 0.2294, 0.9152], ["O", 0.4115, 0.9566, 0.7808], ["O", 0.3551, 0.0268, 0.835], ["O", 0.8087, 0.3591, 0.7409], ["Sm", 0.8128, 0.4437, 0.6922], ["O", 0.3235, 0.6514, 0.6636], ["O", 0.5643, 0.9561, 0.8382], ["Sm", 0.1493, 0.6899, 0.9327], ["O", 0.367, 0.1703, 0.9617], ["Nb", 0.4501, 0.3514, 0.6896], ["Sm", 0.719, 0.101, 0.8748], ["O", 0.1432, 0.8246, 0.8916], ["O", 0.1817, 0.1429, 0.8009], ["O", 0.6322, 0.8897, 0.9048], ["O", 0.8911, 0.6401, 0.7234], ["O", 0.6686, 0.3345, 0.9627], ["O", 0.6261, 0.3241, 0.6619], ["O", 0.4615, 0.0456, 0.8969], ["O", 0.1585, 0.3416, 0.9618], ["Sm", 0.0682, 0.1613, 0.8508], ["O", 0.8374, 0.5699, 0.8524], ["O", 0.3789, 0.9005, 0.7197], ["O", 0.6911, 0.0446, 0.7119], ["O", 0.2006, 0.4285, 0.8465], ["O", 0.2225, 0.4133, 0.7837], ["O", 0.4439, 0.1854, 0.7145], ["O", 0.9133, 0.2302, 0.8333], ["Sm", 0.951, 0.287, 0.775], ["O", 0.9132, 0.4589, 0.7962], ["O", 0.3859, 0.6848, 0.8148], ["O", 0.118, 0.7531, 0.7689], ["O", 0.1206, 0.7238, 0.8369], ["Nb", 0.9734, 0.7565, 0.8684], ["O", 0.4645, 0.6851, 0.733], ["Sm", 0.3371, 0.8296, 0.8621], ["Nb", 0.9486, 0.5804, 0.7601], ["O", 1.0, 0.9106, 0.8433], ["O", 0.1769, 0.8515, 0.9643], ["Nb", 0.5392, 0.1584, 0.9337], ["Sm", 0.3173, 0.7173, 0.7652], ["Sm", 0.9645, 0.828, 0.6912], ["O", 0.8288, 0.1367, 0.963], ["O", 0.0956, 0.5271, 0.7427], ["Sm", 0.1611, 0.9214, 0.8047], ["O", 0.4866, 0.4946, 0.6603], ["O", 0.9988, 0.5004, 0.9633], ["O", 0.1673, 0.3245, 0.6611], ["O", 0.3371, 0.7082, 0.9035], ["Nb", 0.3487, 0.496, 0.818], ["Sm", 0.5126, 0.8219, 0.6912], ["Sm", 0.1769, 0.4611, 0.6977], ["O", 0.5261, 0.2445, 0.7842], ["Nb", 0.495, 0.7302, 0.9274], ["O", 0.5073, 0.491, 0.9636], ["Sm", 0.6703, 0.4579, 0.8123], ["Sm", 0.4245, 0.2205, 0.8666], ["O", 0.6917, 0.8493, 0.6618], ["O", 0.507, 0.5793, 0.9113], ["O", 0.4657, 0.426, 0.8386], ["O", 0.8259, 0.6388, 0.662], ["O", 0.6086, 0.4658, 0.7144], ["O", 0.9839, 0.0182, 0.6634]]}, "definitions": "The barrier for holes is the channel's valence edge less the insulator's, and that for electrons is the insulator's conduction edge less the channel's. By our own rule, the glass's valence edge passes over one filled level for every 20 anions, which in oxides usually puts it 0.2 to 0.7 eV under the highest, and with nitrogen can put it further. Its conduction edge passes over up to as many empty levels that are spread over fewer than ten atoms.", "run_times": ["r²SCAN and HSE06 on the channel's crystal in our DFT code (8 atoms): 8 s on 16 vCPUs (Intel Xeon).", "melt, quench and vibrations of the glass with PET-MAD, 6 runs (95 atoms): 2,011 to 2,158 s each on 4 vCPUs (AMD EPYC).", "r²SCAN relaxation of the glass in our DFT code, 6 runs (95 atoms): 299 to 763 s each on 16 vCPUs (Intel Xeon).", "levels of the glass in our DFT code, once with HSE06 and twice with dielectric-dependent PBE0, 6 runs (95 atoms): 316 to 429 s each on 16 vCPUs (Intel Xeon).", "melt and quench of the insulator on the channel with PET-MAD, 10 runs (264 atoms): 1,079 to 1,753 s each on 16 vCPUs (AMD EPYC, Intel Xeon).", "r²SCAN relaxation of the stack in our DFT code, 10 runs (360 atoms): 222 to 527 s each on 16 vCPUs (Intel Xeon)."]}